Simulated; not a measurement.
{"material": "amorphous SiO₂/largely crystalline HfO₂ with an oxide layer of 75% Ti and 25% Ce", "family": "dipole layers between amorphous silica and largely crystalline hafnia", "design": {"dopant": "Ti", "codopant": "Ce", "share": 25}, "added_cations_1e14_per_cm2": {"Ce": 1.81, "Ti": 5.44}, "method": "Learned potentials made this structure. NEP89 quenched the two films, and PET-MAD relaxed them, and then, with every mass set to 25 u, melted the middle of the stack at 5000 K, held it at 3200 K for 4.5 ps, cooled it to 1400 K in 9 ps and then to 100 K, and relaxed it. r²SCAN at 500 eV (PAW, Γ point, dipole correction) then relaxed it for up to 12 steps, towards 0.12 eV/Å. Atoms tagged 0 stayed where the potentials put them, and those tagged 2 moved as one body. The undoped stacks' and crystalline oxides' values were calculated beforehand in the DFT code, with the same PAW files. A threshold shift is the vacuum step of a blank, which is the same stack with a layer of HfO₂, less this stack's.", "check_against_measurements": "This method missed its check: for six elements, differences between mean shifts were 0.32 V off, where 0.25 was allowed and predicting no change gives 0.44. That supports a large change's direction, and not its size. The other quantities are unchecked. No measured shift was compared for Ce. Measured with Ti alone, in other stacks: about +0.25 V for 1 nm of its oxide (Maeng et al., Applied Physics Letters 96, 082905, 2010).", "limits": "There is no silicon channel, gate metal or fixed charge, and the layer was put at the interface by hand. The potentials have no explicit long-range electrostatics. PET-MAD's energies favour large dipoles more than r²SCAN's do, so it probably exaggerates differences between layers. The slab's free faces can set its gap. The melt's height is fixed by an assumed volume for each oxide, which the added thickness mostly repeats.", "note": "This is one small glass. Its step scatters from glass to glass by 0.6 to 1.2 V, depending on the layer, so only the mean of many is a prediction. A state's shares are as the DFT code divides it among the atoms, and another division would give other shares.", "zero_of_the_shifts": "The blank only adds HfO₂ to HfO₂, which should shift nothing, yet its vacuum step lies 0.26 ± 0.05 V from that of the stack with no layer, for an unknown cause. So the zero of these shifts is unsure by about that much, and those from the blank were mostly more negative than the measured ones.", "threshold_shift_of_all_cells_V": {"mean": -0.278, "standard_error": 0.061, "cells": 122, "mean_from_the_stack_with_no_layer": -0.015}, "r2SCAN": {"vacuum_step_hafnia_less_silica_eV": -1.77, "slab_gap_eV": 1.737, "highest_filled_state_shares": {"O": 0.95, "Si": 0.0, "Hf": 0.04, "Ti": 0.01, "Ce": 0.0}, "lowest_empty_state_shares": {"O": 0.03, "Si": 0.0, "Hf": 0.0, "Ti": 0.0, "Ce": 0.96}, "threshold_shift_V": -0.059, "largest_force_left_eV_per_angstrom": 0.078, "dopants": {"Ce": {"effective_coordination_number": 4.96, "oxygen_bond_angstrom": 2.194, "share_of_its_oxygens_on_Si": 0.3, "share_of_its_oxygens_on_Hf": 0.7}, "Ti": {"effective_coordination_number": 4.11, "oxygen_bond_angstrom": 1.852, "share_of_its_oxygens_on_Si": 0.25, "share_of_its_oxygens_on_Hf": 0.67}}, "Si_O_Si_bridges": 42, "oxygens_on_one_Si": 12, "O_O_bonds": 0}, "structure_from_the_learned_potentials": {"cell_angstrom": [10.5, 10.5, 29.0], "elements": "O O Si O O Si O O O O Si Si O Si O O Si Si Si O Si O O O Si Si O O O O Si Si O O O O Si O O O O O Si O Si Si O Si O O O O Si O O O O O O O O Si O Si Si Si O O Si O O O O O Hf O O O O O O Hf Hf Hf Hf O Hf Hf O O O O O O O Hf O Hf O O O O O O Hf O Hf Hf O O Hf O Hf O O O O O Hf Hf Hf O O Hf O O O Hf O O O Hf Hf O O Hf O O O O Hf Hf O O Ti Ce Ti Ti Ti O O O Ti O O Ce O O O O O Ti O O O O O O", "tags": "100111001101111001110010100101000110100000010100001100010110011111110101211221212111122111112222212112211222112221221111111122221112212212112222111111111111111111111111", "positions_angstrom": [[6.316, 2.938, 14.494], [4.109, 6.675, 7.347], [1.584, 4.051, 7.87], [9.061, 9.599, 12.106], [6.265, 6.024, 11.348], [0.458, 4.662, 12.795], [2.352, 7.379, 5.593], [8.678, 5.124, 7.487], [4.417, 1.418, 10.072], [8.741, 3.448, 9.603], [1.629, 8.667, 6.314], [7.66, 3.017, 13.554], [4.895, 5.433, 13.805], [1.371, 9.155, 9.4], [4.262, 9.325, 9.963], [1.655, 8.47, 7.94], [7.398, 9.168, 8.403], [3.456, 8.71, 11.281], [9.185, 10.125, 10.596], [10.135, 3.556, 11.882], [3.836, 0.393, 6.172], [2.869, 3.189, 7.402], [2.208, 1.173, 13.769], [0.127, 3.354, 7.706], [2.52, 4.684, 10.718], [7.943, 5.652, 6.123], [7.91, 9.407, 5.303], [10.318, 9.353, 9.744], [6.96, 10.434, 7.483], [2.021, 8.289, 10.612], [5.672, 6.67, 7.766], [6.789, 10.482, 5.862], [5.194, 10.15, 5.622], [2.086, 0.123, 9.415], [8.914, 2.35, 14.355], [5.534, 3.272, 6.528], [8.382, 8.957, 13.433], [0.074, 8.82, 5.826], [6.182, 8.06, 8.462], [6.534, 6.389, 6.435], [7.602, 4.289, 5.25], [2.514, 9.981, 5.92], [3.943, 3.288, 6.172], [9.612, 8.748, 14.451], [9.007, 8.393, 6.029], [3.683, 0.666, 13.312], [3.984, 0.674, 7.777], [2.973, 6.073, 6.341], [8.116, 2.613, 7.153], [3.692, 1.853, 5.418], [7.805, 4.603, 13.17], [1.61, 4.399, 9.438], [9.042, 3.619, 8.001], [3.614, 4.779, 5.518], [7.008, 1.477, 5.217], [3.827, 5.541, 10.301], [8.846, 6.849, 5.476], [1.614, 5.355, 11.866], [10.222, 5.918, 13.478], [8.65, 8.45, 7.627], [5.913, 5.393, 8.734], [3.712, 0.229, 9.297], [9.569, 1.201, 10.637], [9.028, 2.695, 11.021], [4.426, 2.532, 11.201], [5.42, 5.165, 10.285], [7.762, 2.397, 12.019], [5.54, 3.612, 10.753], [7.038, 2.917, 5.987], [7.794, 9.752, 9.842], [1.665, 5.462, 7.092], [4.616, 1.799, 12.615], [0.442, 6.038, 23.776], [6.845, 5.506, 15.388], [10.218, 6.244, 18.067], [8.082, 7.779, 21.767], [5.362, 0.784, 21.962], [6.65, 5.29, 19.297], [8.126, 2.528, 23.722], [5.823, 10.394, 16.819], [0.436, 2.538, 23.781], [4.578, 1.539, 16.284], [0.27, 7.209, 14.888], [8.398, 4.301, 19.589], [1.982, 4.252, 15.871], [0.435, 9.541, 23.783], [6.834, 4.279, 23.349], [7.729, 0.937, 19.681], [8.469, 7.558, 18.187], [1.635, 6.344, 18.874], [8.517, 5.059, 17.65], [5.328, 7.435, 18.275], [8.082, 4.277, 21.764], [8.126, 9.524, 23.728], [5.361, 4.284, 21.959], [1.584, 7.789, 23.353], [0.112, 0.786, 21.965], [6.922, 6.338, 17.265], [2.832, 7.795, 21.767], [3.097, 6.002, 15.802], [9.218, 9.523, 20.132], [8.082, 0.776, 21.769], [5.361, 7.787, 21.961], [1.23, 10.382, 18.926], [2.011, 4.429, 19.696], [0.109, 7.789, 21.966], [4.246, 2.535, 22.248], [6.832, 7.78, 23.352], [4.072, 9.789, 20.094], [0.043, 4.304, 18.9], [1.582, 0.789, 23.357], [8.131, 6.023, 23.722], [9.497, 2.533, 22.251], [4.113, 2.554, 20.08], [5.685, 2.532, 23.776], [2.878, 9.54, 23.727], [1.526, 2.428, 19.754], [9.248, 2.386, 20.138], [5.24, 3.889, 18.91], [3.509, 6.426, 17.841], [2.863, 0.92, 19.708], [3.596, 0.717, 17.812], [3.985, 7.512, 12.209], [4.944, 9.359, 18.353], [2.833, 4.287, 21.763], [2.883, 6.039, 23.717], [2.88, 2.542, 23.725], [9.499, 6.033, 22.25], [8.689, 0.965, 17.993], [3.712, 3.203, 15.423], [6.741, 9.552, 19.481], [9.495, 9.536, 22.254], [6.831, 0.779, 23.354], [1.966, 7.737, 14.158], [5.689, 6.033, 23.773], [4.25, 6.036, 22.245], [9.238, 6.166, 20.139], [0.111, 4.284, 21.965], [3.927, 5.439, 19.726], [5.131, 5.204, 17.182], [1.587, 4.286, 23.351], [4.245, 9.536, 22.252], [5.684, 9.532, 23.78], [2.832, 0.793, 21.77], [8.096, 8.208, 19.821], [0.041, 1.856, 18.2], [1.468, 9.393, 17.388], [6.7, 5.992, 13.137], [3.654, 7.036, 14.002], [0.398, 5.599, 16.23], [2.989, 3.255, 11.299], [1.166, 3.805, 14.001], [6.097, 9.314, 15.272], [4.53, 0.284, 14.648], [7.582, 7.562, 13.197], [0.331, 1.513, 14.525], [0.727, 2.731, 16.368], [6.951, 8.066, 16.144], [0.378, 8.001, 16.989], [4.736, 8.151, 14.767], [3.147, 8.504, 17.547], [5.399, 4.378, 15.341], [2.785, 4.179, 17.852], [5.681, 2.828, 17.208], [3.368, 9.979, 12.284], [0.914, 0.133, 16.253], [7.29, 9.984, 14.055], [6.82, 2.711, 19.6]]}, "structure_after_r2SCAN": {"cell_angstrom": [10.5, 10.5, 29.0], "elements": "O O Si O O Si O O O O Si Si O Si O O Si Si Si O Si O O O Si Si O O O O Si Si O O O O Si O O O O O Si O Si Si O Si O O O O Si O O O O O O O O Si O Si Si Si O O Si O O O O O Hf O O O O O O Hf Hf Hf Hf O Hf Hf O O O O O O O Hf O Hf O O O O O O Hf O Hf Hf O O Hf O Hf O O O O O Hf Hf Hf O O Hf O O O Hf O O O Hf Hf O O Hf O O O O Hf Hf O O Ti Ce Ti Ti Ti O O O Ti O O Ce O O O O O Ti O O O O O O", "tags": "100111001101111001110010100101000110100000010100001100010110011111110101211221212111122111112222212112211222112221221111111122221112212212112222111111111111111111111111", "positions_angstrom": [[6.326, 2.989, 14.561], [4.109, 6.675, 7.347], [1.584, 4.051, 7.87], [9.116, 9.7, 12.088], [6.291, 6.178, 11.23], [0.43, 4.866, 12.75], [2.352, 7.379, 5.593], [8.678, 5.124, 7.487], [4.153, 1.739, 9.964], [8.762, 3.502, 9.62], [1.629, 8.667, 6.314], [7.652, 3.115, 13.578], [5.028, 5.74, 13.903], [1.398, 9.178, 9.39], [4.336, 9.586, 10.06], [1.655, 8.47, 7.94], [7.398, 9.168, 8.403], [3.519, 8.855, 11.303], [9.218, 10.183, 10.565], [10.152, 3.625, 11.946], [3.836, 0.393, 6.172], [2.869, 3.189, 7.402], [2.258, 1.569, 13.468], [0.127, 3.354, 7.706], [2.518, 4.806, 10.726], [7.943, 5.652, 6.123], [7.91, 9.407, 5.303], [10.351, 9.37, 9.76], [6.96, 10.434, 7.483], [2.137, 8.355, 10.586], [5.672, 6.67, 7.766], [6.789, 10.482, 5.862], [5.194, 10.15, 5.622], [2.053, 0.169, 9.39], [8.943, 2.577, 14.411], [5.534, 3.272, 6.528], [8.362, 9.106, 13.386], [0.074, 8.82, 5.826], [6.182, 8.06, 8.462], [6.534, 6.389, 6.435], [7.602, 4.289, 5.25], [2.514, 9.981, 5.92], [3.943, 3.288, 6.172], [9.54, 8.858, 14.45], [9.007, 8.393, 6.029], [3.683, 0.835, 13.252], [3.984, 0.674, 7.777], [2.973, 6.073, 6.341], [8.116, 2.613, 7.153], [3.692, 1.853, 5.418], [7.678, 4.696, 13.158], [1.679, 4.34, 9.448], [9.042, 3.619, 8.001], [3.614, 4.779, 5.518], [7.008, 1.477, 5.217], [3.826, 5.656, 10.288], [8.846, 6.849, 5.476], [1.51, 5.546, 11.74], [10.134, 6.095, 13.413], [8.65, 8.45, 7.627], [5.913, 5.393, 8.734], [3.662, 0.382, 9.305], [9.598, 1.268, 10.618], [9.057, 2.753, 11.038], [4.413, 2.688, 11.207], [5.409, 5.247, 10.264], [7.813, 2.451, 12.066], [5.575, 3.726, 10.796], [7.038, 2.917, 5.987], [7.826, 9.784, 9.826], [1.665, 5.462, 7.092], [4.752, 1.788, 12.484], [0.451, 6.593, 23.726], [7.081, 5.668, 15.495], [10.296, 6.701, 17.996], [8.091, 8.334, 21.717], [5.371, 1.339, 21.912], [6.656, 5.775, 19.226], [8.136, 3.082, 23.672], [5.97, 10.717, 16.704], [0.446, 3.093, 23.731], [4.863, 1.936, 16.119], [0.301, 7.395, 14.779], [8.4, 4.844, 19.58], [2.109, 4.558, 15.866], [0.444, 10.096, 23.732], [6.844, 4.834, 23.299], [7.748, 1.457, 19.641], [8.502, 8.063, 18.134], [1.702, 6.798, 18.799], [8.589, 5.53, 17.655], [5.38, 7.946, 18.175], [8.092, 4.832, 21.714], [8.136, 10.079, 23.678], [5.371, 4.839, 21.909], [1.593, 8.344, 23.303], [0.121, 1.341, 21.915], [6.982, 6.781, 17.246], [2.841, 8.35, 21.716], [3.041, 6.402, 15.802], [9.259, 10.069, 20.07], [8.091, 1.331, 21.719], [5.371, 8.342, 21.911], [1.34, 11.042, 18.586], [2.096, 4.901, 19.667], [0.119, 8.344, 21.916], [4.256, 3.09, 22.198], [6.842, 8.334, 23.302], [4.072, 10.298, 20.046], [0.111, 4.791, 18.89], [1.591, 1.344, 23.306], [8.141, 6.578, 23.672], [9.507, 3.088, 22.2], [4.084, 3.133, 20.037], [5.695, 3.087, 23.726], [2.887, 10.095, 23.676], [1.537, 2.911, 19.78], [9.237, 2.932, 20.1], [5.241, 4.373, 18.824], [3.544, 6.941, 17.76], [2.93, 1.44, 19.597], [3.938, 1.301, 17.819], [4.155, 7.677, 12.195], [4.995, 9.869, 18.309], [2.842, 4.842, 21.713], [2.892, 6.594, 23.667], [2.889, 3.097, 23.675], [9.509, 6.588, 22.2], [8.744, 1.484, 17.971], [3.788, 3.523, 15.41], [6.773, 10.083, 19.445], [9.505, 10.091, 22.204], [6.84, 1.334, 23.303], [1.959, 7.844, 13.913], [5.698, 6.588, 23.723], [4.259, 6.591, 22.194], [9.262, 6.691, 20.093], [0.121, 4.839, 21.915], [3.982, 5.95, 19.637], [5.153, 5.715, 17.091], [1.596, 4.841, 23.301], [4.254, 10.091, 22.202], [5.694, 10.087, 23.73], [2.842, 1.348, 21.72], [8.142, 8.742, 19.757], [0.044, 2.487, 18.224], [1.509, 9.808, 17.171], [6.676, 6.167, 12.987], [3.697, 7.282, 13.982], [0.432, 5.89, 16.213], [3.062, 3.512, 11.527], [1.218, 4.128, 13.994], [6.093, 9.582, 15.184], [4.436, 0.556, 14.659], [7.536, 7.74, 13.112], [0.45, 1.876, 14.388], [0.942, 2.931, 16.315], [7.028, 8.327, 15.953], [0.439, 8.366, 16.86], [4.641, 8.469, 14.834], [3.19, 9.014, 17.494], [5.642, 4.672, 15.46], [2.874, 4.56, 17.839], [5.828, 3.394, 17.08], [3.299, 10.055, 12.374], [1.24, 0.268, 15.751], [7.254, 10.186, 13.91], [6.792, 3.191, 19.543]]}, "run_times": ["melt and quench of 2 cells with the learned potential PET-MAD, 64 runs (168 atoms): 2,931 to 5,860 s each on 4 vCPUs (AMD EPYC).", "r²SCAN relaxation, 128 runs (168 atoms): 215 to 11,271 s each on 16 vCPUs (AMD EPYC, Intel Xeon).", "HSE06 single point, 4 runs (168 atoms): 455 to 694 s each on 16 vCPUs (AMD EPYC)."]}